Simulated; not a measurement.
{"formula": "C9H12N2O3", "space_group": "P-1", "property": "electric field gradients and quadrupole couplings", "method": {"name": "r²SCAN+rVV10", "program": "dft", "known_error": "In our tests on 74 crystals, 83 quadrupole couplings of various elements lay typically 10% from the measured ones, and within 25% four times in five, though small ones can be far off."}, "notes": ["The gradients are for atoms at rest. Vzz is the tensor's principal value of largest size. A coupling is the size of eQVzz/h, for the isotope's tabulated quadrupole moment Q (Stone, IAEA, INDC(NDS)-0833, 2021). A site's number counts its element's sites in the structure's order.", "Our tests had no ²H, and no ¹⁴N in a molecule. Where water or a CH₃, NH₃ or NH₄ group turns, a measured coupling is an average, and can be far smaller.", "The remaining notes are on the crystal's structure and ground state.", "In a crystal of molecules, the gap in r²SCAN+rVV10 was typically 35 to 45% narrower than by G₀W₀ in our tests."], "caution": "Some of these results are doubtful; see the notes after them.", "values": {"sites": {"C1": {"Vzz_1e21_V_per_m2": -3.1, "asymmetry": 0.01}, "C2": {"Vzz_1e21_V_per_m2": 0.88, "asymmetry": 0.3}, "C3": {"Vzz_1e21_V_per_m2": -1.71, "asymmetry": 0.11}, "C4": {"Vzz_1e21_V_per_m2": 5.91, "asymmetry": 0.04}, "C5": {"Vzz_1e21_V_per_m2": 4.82, "asymmetry": 0.2}, "C6": {"Vzz_1e21_V_per_m2": 2.13, "asymmetry": 0.94}, "C7": {"Vzz_1e21_V_per_m2": 0.94, "asymmetry": 0.18}, "C8": {"Vzz_1e21_V_per_m2": 0.87, "asymmetry": 0.57}, "C9": {"Vzz_1e21_V_per_m2": -3.12, "asymmetry": 0.17}, "H1": {"Vzz_1e21_V_per_m2": 2.78, "asymmetry": 0.04, "isotope": "2H", "quadrupole_coupling_size_MHz": 0.192, "highest_NQR_line_MHz": 0.146}, "H2": {"Vzz_1e21_V_per_m2": 2.83, "asymmetry": 0.04, "isotope": "2H", "quadrupole_coupling_size_MHz": 0.196, "highest_NQR_line_MHz": 0.148}, "H3": {"Vzz_1e21_V_per_m2": 2.77, "asymmetry": 0.03, "isotope": "2H", "quadrupole_coupling_size_MHz": 0.192, "highest_NQR_line_MHz": 0.145}, "H4": {"Vzz_1e21_V_per_m2": 2.73, "asymmetry": 0.08, "isotope": "2H", "quadrupole_coupling_size_MHz": 0.189, "highest_NQR_line_MHz": 0.145}, "H5": {"Vzz_1e21_V_per_m2": 2.74, "asymmetry": 0.03, "isotope": "2H", "quadrupole_coupling_size_MHz": 0.19, "highest_NQR_line_MHz": 0.143}, "H6": {"Vzz_1e21_V_per_m2": 2.69, "asymmetry": 0.05, "isotope": "2H", "quadrupole_coupling_size_MHz": 0.186, "highest_NQR_line_MHz": 0.142}, "H7": {"Vzz_1e21_V_per_m2": 2.75, "asymmetry": 0.04, "isotope": "2H", "quadrupole_coupling_size_MHz": 0.19, "highest_NQR_line_MHz": 0.145}, "H8": {"Vzz_1e21_V_per_m2": 2.81, "asymmetry": 0.03, "isotope": "2H", "quadrupole_coupling_size_MHz": 0.194, "highest_NQR_line_MHz": 0.147}, "H9": {"Vzz_1e21_V_per_m2": 2.46, "asymmetry": 0.05, "isotope": "2H", "quadrupole_coupling_size_MHz": 0.17, "highest_NQR_line_MHz": 0.13}, "H10": {"Vzz_1e21_V_per_m2": 2.82, "asymmetry": 0.03, "isotope": "2H", "quadrupole_coupling_size_MHz": 0.195, "highest_NQR_line_MHz": 0.148}, "H11": {"Vzz_1e21_V_per_m2": 2.81, "asymmetry": 0.03, "isotope": "2H", "quadrupole_coupling_size_MHz": 0.194, "highest_NQR_line_MHz": 0.147}, "H12": {"Vzz_1e21_V_per_m2": 2.78, "asymmetry": 0.07, "isotope": "2H", "quadrupole_coupling_size_MHz": 0.192, "highest_NQR_line_MHz": 0.148}, "O1": {"Vzz_1e21_V_per_m2": -18.1, "asymmetry": 0.31, "isotope": "17O", "quadrupole_coupling_size_MHz": 11.2, "highest_NQR_line_MHz": 3.31}, "O2": {"Vzz_1e21_V_per_m2": 15.1, "asymmetry": 0.27, "isotope": "17O", "quadrupole_coupling_size_MHz": 9.37, "highest_NQR_line_MHz": 2.77}, "O3": {"Vzz_1e21_V_per_m2": -14.2, "asymmetry": 0.23, "isotope": "17O", "quadrupole_coupling_size_MHz": 8.79, "highest_NQR_line_MHz": 2.61}, "N1": {"Vzz_1e21_V_per_m2": -8.33, "asymmetry": 0.06, "Vzz_axis": "at 49° to its shortest bond (to C)", "isotope": "14N", "quadrupole_coupling_size_MHz": 4.12, "highest_NQR_line_MHz": 3.15}, "N2": {"Vzz_1e21_V_per_m2": -4.78, "asymmetry": 0.23, "Vzz_axis": "at 89° to its shortest bond (to C)", "isotope": "14N", "quadrupole_coupling_size_MHz": 2.36, "highest_NQR_line_MHz": 1.91}}}, "structure": {"cell": {"a": 5.849, "b": 6.755, "c": 11.913, "alpha": 79.02, "beta": 86.41, "gamma": 88.87}, "sites": [["C", "2i", 0.0104, 0.2427, 0.4825], ["C", "2i", 0.0405, 0.181, 0.0997], ["C", "2i", 0.1869, 0.7005, 0.3694], ["C", "2i", 0.1964, 0.8133, 0.8422], ["C", "2i", 0.2465, 0.6518, 0.2581], ["C", "2i", 0.3104, 0.7806, 0.6461], ["C", "2i", 0.3269, 0.6267, 0.8956], ["C", "2i", 0.3267, 1.0066, 0.8378], ["C", "2i", 0.3445, 0.722, 0.4471], ["H", "2i", 0.0234, 0.1799, 0.0092], ["H", "2i", 0.1342, 0.0463, 0.138], ["H", "2i", 0.1347, 0.3152, 0.1067], ["H", "2i", 0.1459, 0.2196, 0.4205], ["H", "2i", 0.2384, 0.4911, 0.8853], ["H", "2i", 0.23, 0.1366, 0.7955], ["H", "2i", 0.3301, 0.6264, 0.9872], ["H", "2i", 0.3508, 0.0245, 0.9255], ["H", "2i", 0.4329, 0.6315, 0.2411], ["H", "2i", 0.5022, 0.626, 0.8594], ["H", "2i", 0.4944, 0.9998, 0.7936], ["H", "2i", 0.5296, 0.7149, 0.4427], ["O", "2i", 0.1114, 0.6327, 0.1871], ["O", "2i", 0.1441, 0.7981, 0.722], ["O", "2i", 0.4849, 0.2201, 0.3454], ["N", "2i", 0.0346, 0.2758, 0.5852], ["N", "2i", 0.218, 0.758, 0.5416]], "relaxed_in": "r²SCAN+rVV10", "starting_structure": "a measured one from the Crystallography Open Database"}, "ground_state": {"method": "r²SCAN+rVV10", "program": "dft", "energy_above_hull_meV_per_atom": 201, "magnetic_order": "none"}, "notes_on_the_results": {"notes": ["By Löwdin's projections, N1's p orbital along the axis of Vzz holds 1.59 electrons, and the two across it 1.16 each on average; N2's p orbital along the axis of Vzz holds 1.47 electrons, and the two across it 1.20 each on average. These counts move charge from anions to cations, so they compare only between sites with like neighbours, and to about 0.03 electron. In our tests such counts followed large changes of a gradient, but not always those of about 10%.", "Where the asymmetry is near 1, Vzz's sign and axis say little.", "The remaining notes are on the crystal's structure and ground state.", "Its volume ends 10% smaller than in the measured structure from which it began. The calculation leaves out thermal and zero-point expansion."]}, "run_times": {"this_property": ["r²SCAN+rVV10 single point with electric field gradients (52 atoms, 100 k-points): 10 s on 16 vCPUs (AMD EPYC).", "r²SCAN+rVV10 single point (52 atoms, 100 k-points): 18 s on 16 vCPUs (AMD EPYC).", "Together these used 7.5 vCPU-minutes."]}}